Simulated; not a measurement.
{"formula": "La4PtSn3", "space_group": "Pmm2", "property": "relaxed structure and formation energy", "method": {"name": "r²SCAN", "program": "dft", "known_error": "On alloys and other crystals with few anions or none in our tests, it missed measured formation enthalpies by 0.05 eV per atom and volumes by 1.5% on average. Its competing phases and elements may have used any of our builds. Put on one zero, their energies agreed within 0.13 meV per atom in nine of ten, but about one magnetic run in fifty ended in another state."}, "notes": ["The values with spin–orbit coupling rest on a further run, with no atom moved and the spins started along c. All the others leave it out.", "The hull is built from a list of measured and predicted phases of these elements, in the same method. Most of those were relaxed by a learned potential and then loosely by DFT, which in a few left the potential's cell as it was.", "In our tests the cohesive energies of 22 transition metals missed by 0.4 eV per atom on average, and a compound carries its elements' errors in proportion.", "The states at the Fermi level are averaged over about 0.1 eV.", "A label such as La1 counts that element's sites, in the structure's order.", "The formation energy is relative to double hcp La, fcc Pt and grey Sn.", "Our list of phases has no other structure of this formula, so none was compared.", "r²SCAN puts grey tin, the reference for Sn, about 0.1 eV per atom too far below white tin, the metal (against the real difference in Mehl et al., arXiv:2010.07168). So a metal's formation energy can be about 0.1 eV too high for each Sn atom, as our fit to measured intermetallics also finds, with a wide scatter. That changes its energy above the hull only where elemental Sn is a competing phase."], "caution": "Some of these results are doubtful; see the notes after them.", "values": {"formation_energy_eV_per_atom": -0.949, "energy_above_hull_meV_per_atom": 67, "cohesive_energy_eV_per_atom": 4.85, "band_gap_eV": 0.0, "states_at_fermi_level_per_eV_per_atom": 0.64, "unenhanced_sommerfeld_coefficient_mJ_per_K2_per_mol_of_atoms": 1.51, "density_g_per_cm3": 7.49, "volume_Å3_per_atom": 30.68, "magnetic_order": "ferromagnetic", "kind_of_order_is_decided_in_this_method": false, "net_moment_μB_per_formula_unit": 0.37, "formation_energy_with_spin_orbit_eV_per_atom": -0.944, "band_gap_with_spin_orbit_eV": 0.0, "states_at_fermi_level_with_spin_orbit_per_eV_per_atom": 0.65, "dimensions_of_bonding": 3, "is_polar": true, "nearest_neighbours_Å": {"Pt–Sn": 2.99, "La–Pt": 3.02, "Sn–Sn": 3.03, "La–Sn": 3.27}, "neighbours": {"La1": "1 Pt at 3.02 Å, 6 Sn (4 at 3.34 and 2 at 3.67 Å) and 6 La (4 at 4.07 and 2 at 4.19 Å)", "La2": "5 Sn (4 at 3.27 and 1 at 3.43 Å), 2 Pt at 3.39 Å and 2 La at 3.79 Å", "La3": "7 Sn (4 at 3.29, 1 at 3.34 and 2 at 3.51 Å)", "La4": "4 Pt at 3.26 Å, 3 Sn at 3.36 Å and 6 La (2 at 3.79 and 4 at 4.07 Å)", "Pt": "2 Sn at 2.99 Å and 7 La (1 at 3.02, 4 at 3.26 and 2 at 3.39 Å)", "Sn1 and Sn3": "2 Sn at 3.03 Å and 7 La at 3.29 to 3.67 Å", "Sn2": "2 Pt at 2.99 Å and 7 La (4 at 3.27, 1 at 3.34 and 2 at 3.36 Å)"}, "lowest_mixture_of_other_formulas": [{"formula": "La4Sn3", "space_group": "I-43d", "share_of_atoms": 0.656, "formation_energy_eV_per_atom": -0.931, "structure_is_by_analogy": true}, {"formula": "LaPtSn", "space_group": "P-62m", "share_of_atoms": 0.281, "formation_energy_eV_per_atom": -1.159, "structure_is_from": "the Materials Project"}, {"formula": "LaPt", "space_group": "Cmcm", "share_of_atoms": 0.062, "formation_energy_eV_per_atom": -1.273, "structure_is_from": "the Materials Project"}], "energy_above_that_mixture_meV_per_atom": 67}, "structure": {"cell": {"a": 4.54, "b": 4.572, "c": 11.824}, "sites": [["La", "1a", 0, 0, 0], ["La", "1b", 0, 0.5, 0.4673], ["La", "1c", 0.5, 0, 0.7019], ["La", "1d", 0.5, 0.5, 0.2108], ["Pt", "1a", 0, 0, 0.2551], ["Sn", "1b", 0, 0.5, 0.7573], ["Sn", "1c", 0.5, 0, 0.4194], ["Sn", "1d", 0.5, 0.5, 0.927]], "relaxed_in": "r²SCAN", "before_relaxation": {"source": "a guess, made by putting other elements into a known structure and scaling its cell", "space_group": "Pmm2", "cell": {"a": 4.45, "b": 4.6, "c": 11.994}, "sites": [["La", "1a", 0, 0, 0], ["La", "1b", 0, 0.5, 0.4919], ["La", "1c", 0.5, 0, 0.7143], ["La", "1d", 0.5, 0.5, 0.2247], ["Pt", "1a", 0, 0, 0.2718], ["Sn", "1b", 0, 0.5, 0.7796], ["Sn", "1c", 0.5, 0, 0.433], ["Sn", "1d", 0.5, 0.5, 0.9292]]}}, "notes_on_the_results": {"notes": ["DFT reaches this structure both by itself and after a learned potential has taken the relaxation's first steps. No distortion of lower symmetry was looked for, except any that an order of spins or orbitals brings, so the crystal may be unstable against one.", "The magnetic order is undecided, since the lowest states are too close to rank with confidence. DFT often gives a metal weak moments that the real one lacks, so this one's may not be real."]}, "run_times": {"relaxation_and_ground_state": ["The learned potential PET-MAD, first guess at the structure, which DFT may not use (8 atoms): 13 s on 4 vCPUs (AMD EPYC).", "r²SCAN single point, 8 runs (8 atoms): from 14 s (128 k-points, light settings) to 56 s (128 k-points, spin-polarised, light settings) on 4 vCPUs (AMD EPYC), summing to 4.7 min.", "r²SCAN single point, 5 runs (spin-polarised): from 25 s to 61 s (both of those: 16 atoms, 64 k-points, light settings) on 16 vCPUs (AMD EPYC), summing to 3.6 min.", "r²SCAN relaxation, 6 runs (8 atoms): from 17 s (168 k-points, 5 steps) to 59 s (384 k-points, spin-polarised, 5 steps) on 16 vCPUs (AMD EPYC), summing to 3.4 min.", "r²SCAN single point with band energies (8 atoms, 384 k-points, bands at 158 k-points, spin-polarised): 37 s on 16 vCPUs (AMD EPYC).", "r²SCAN single point with density of states (8 atoms, 96 k-points, 768-point k-mesh for the density of states, spin-polarised): 33 s on 16 vCPUs (AMD EPYC).", "r²SCAN+SOC single point with density of states (8 atoms, 96 k-points, 768-point k-mesh for the density of states): 97 s on 16 vCPUs (AMD EPYC).", "Together these used 3.0 vCPU-hours."]}}